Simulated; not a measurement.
{"formula": "TaNb3Mo8", "space_group": "Immm", "property": "optical response and colour of a metal", "method": {"name": "r²SCAN", "program": "dft", "known_error": "In our tests on 21 metals, its reflectance near 633 nm missed the measured one by 4 percentage points in the median, but by 19 to 28 in copper, TiN and AuAl₂, and in an earlier test by 38 in VN."}, "notes": ["The spectrum is that of independent particles, without local fields or spin–orbit coupling. The free electrons' damping isn't calculated, but taken as 0.1 eV. The transitions between bands are smeared by 0.1 eV, and their lifetimes, which would smooth peaks and dips, are left out.", "A reflectance is a flat surface's at normal incidence, and the colour is that of its mirror reflection in daylight. They and ε are means over polarisations. The film is free-standing and has that mean ε, and the sunlight is AM1.5G. The sphere is far smaller than the wavelength, and a value for a range is a mean over photon energy. The dip is the lowest clear local minimum from 390 to 750 nm, and its place is only rough.", "The lowest plasmon is taken as the first energy at which ε₁ rises through zero with an ε₂ under 2, or under 5 if that zero is sharp. The strongest peak of energy loss can lie far higher. Over 8 eV ε₁ often grazes zero, so the plasmon can be many eV wide, and another zero could have counted. Its energy hasn't been tested against measurement."], "values": {"unscreened_plasma_energy_of_free_electrons_eV": 6.96, "least_unscreened_plasma_energy_over_polarisations_eV": 6.57, "polarisation_of_plasmon_and_onset": "none, as they are those of the mean ε", "lowest_plasmon_eV": 11.02, "interband_onset_eV": null, "reflectance_percent": {"450 nm": 60, "550 nm": 55, "633 nm": 58, "650 nm": 59}, "permittivity_at_633_nm": {"ε1": -0.48, "ε2": 26}, "dip_in_reflectance": {"wavelength_nm": 550, "reflectance_percent": 55}, "interband_ε2": {"0.5 eV": 45, "0.75 eV": 45, "1 eV": 44, "1.25 eV": 38, "1.5 eV": 32, "2 eV": 25, "3 eV": 23, "5 eV": 20}, "plasmonic_quality_−ε1/ε2_at_633_nm": 0.02, "colour_CIELAB": {"L*": 80, "a*": 2, "b*": -3, "C*": 3}, "sunlight_absorbed_by_an_opaque_piece_percent": 34, "daylight_through_a_10_nm_film_percent": 16, "width_of_hyperbolic_range_eV": 0.0, "absorption_of_a_small_sphere_in_water_um2_per_um3": {"400 to 700 nm": 9.8, "700 to 1350 nm": 3.8}, "mean_interband_ε2_from_800_to_2500_nm": 40}, "structure": {"cell": {"a": 4.513, "b": 9.024, "c": 9.632}, "sites": [["Ta", "2a", 0, 0, 0], ["Nb", "2d", 0.5, 0, 0.5], ["Nb", "4h", 0, 0.2508, 0.5], ["Mo", "4i", 0, 0, 0.3293], ["Mo", "4j", 0.5, 0, 0.1707], ["Mo", "8l", 0, 0.25, 0.1705]], "relaxed_in": "r²SCAN", "starting_structure": "a calculated one from the Alexandria database"}, "ground_state": {"method": "r²SCAN", "program": "dft", "energy_above_hull_meV_per_atom": 0, "magnetic_order": "none"}, "notes_on_the_results": {"notes": ["The free electrons' plasma energy is 6.96 eV (7.2 along a, 7.1 along b and 6.6 along c). The mean ε₁ first rises through zero at 1.99 eV, but with an ε₂ of 26 that is too damped to count as a plasmon. The lowest zero that is sharp, or has little loss, is the plasmon at 11.02 eV.", "Up to 8 eV, the mean ε₂ of the transitions between bands has a local peak of 31 at 2.5 eV. It is already over 1 at 0.3 eV, the lowest energy that is looked at, so no onset is given. A clear window, in which it stays under 1 just above the plasmon, is looked for only where the plasmon lies under 5 eV.", "At 633 nm, depending on the polarisation, it reflects 57% along a, 57% along b and 60% along c, a contrast of 3 points.", "The absorption of a small sphere of it in water has no strong, clear peak between 0.5 and 5 eV, but rises to 23 μm² per μm³ by 5 eV. The sphere's plasmon needs ε₁ near −3.5 and a small ε₂.", "From 3.40 eV to 3.65 eV, ε₁ is negative for one polarisation and positive for another, and that is the widest of several such stretches. But to count as hyperbolic it has to be larger in size than ε₂ in both, and no such range is 0.05 eV wide. Within that stretch it comes nearest at 3.47 eV, where ε is −0.76 + 21i along a, −0.72 + 21i along b and 0.80 + 19i along c."]}, "run_times": {"this_property": ["r²SCAN single point with independent-particle optics (12 atoms, 320 k-points, 80-point k-mesh for the optics, 203 bands, k·p interpolation between the k-points): 3.8 min on 4 vCPUs (AMD EPYC)."]}}